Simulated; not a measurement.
{"step": "SiH3OC(CH3)(CHC(CH3)(O))* → SiH2OC(CH3)(CHC(CH3)(O))* + H*", "face": "IrSi(011)", "about": "Part of a network of reactions for the thermal atomic layer deposition of IrSi on itself. The slab was cut from the crystal at rev-vdW-DF2's lattice (a = 5.556, b = 3.295, c = 6.265 Å), and is 7.4 Å thick, with its lowest 50% of atoms held and Si outermost. In rev-vdW-DF2 it had the lowest surface energy, by only 1 to 3%, of 38 endings of 9 low-index faces that aren't polar, each in its smallest cell, at chemical potentials midway between those of the film's equilibria with its two neighbouring solids. In rev-vdW-DF2's tests of this slab with Cl, CO and an adatom, a finer k-mesh than the energies' moved an energy of adsorption by up to 0.03 eV (1.6%), and more held layers by 0.07 eV (4.1%), where the percentages are of those energies' mean size.", "method": "Plane-wave PAW DFT in our DFT code. rev-vdW-DF2 made the structures and vibrations, from starts that learned potentials proposed, and r²SCAN+rVV10, optB88-vdW and RPBE are single points on those structures. optB88-vdW is close kin to rev-vdW-DF2, so their agreement shows little, and RPBE has no dispersion, so it binds large fragments too weakly. A star marks what is adsorbed. Each fragment is alone in its cell on a clean face, where a film that grows is crowded and rough. Energies are electronic, with no zero-point energy unless they say so. The slab is Ir48Si48, with its lowest 48 atoms held, in a cell of 1.57 nm² by 25 Å, with a dipole correction. Its k-mesh is 2×2 shifted for structures and 2×2 shifted for energies, which are extrapolated from a Gaussian smearing of 0.2 eV. Each energy had a search for lower electronic states. rev-vdW-DF2's also tested for a magnet, and the other methods have spin only where it found one. Wavenumbers are with the slab held still, so by the reduced mass the stretch of a bond to one of its atoms is too low, by up to about half where that atom is much the lighter. Reactants and products are each at their lowest found, and apart, from runs that aren't among those timed here. For a metal complex that any cycle doses, a whole silane, H2, O2, O3 and N2O, that is only among the forms in which it lands from the gas. Free molecules and solids were relaxed in rev-vdW-DF2 too, in cells and meshes of their own, and each method has one cutoff for them and the slab. Atoms count as bonded within 1.22 times the sum of their covalent radii plus 0.1 Å, and hollows of different stacking aren't told apart.", "search": "The learned potential PET-MAD began 18 scans and 40 guesses with the bonds half made, and refined the lowest, which it also tried at 24 other places. Another learned potential climbed from 32 copies of the lowest tops. DFT tried 4 of the lowest paths, and a lower one may exist. Moves between sites and conformers are taken to be faster than the step. One calculator jumped between all these structures, which is the likely cause of any warning on its trajectory's energy.", "known_errors": ["Against 15 barriers of small molecules on Ru, Rh, Ir and NiAl, derived from measurements (three are those of functionals that match molecular beams, one of them RPBE), the mean absolute error was 0.41 eV (46% of the mean size) in rev-vdW-DF2, 0.50 (55%) in r²SCAN+rVV10, 0.35 (39%) in optB88-vdW and 0.16 (18%) in RPBE. On average rev-vdW-DF2 put the 7 from the gas 0.56 eV (77%) too low, the 5 splittings on the surface 0.29 eV (31%) too low and the 3 recombinations 0.28 eV (22%) too high. In rev-vdW-DF2, 29 differences between them of over 0.2 eV (0.87 on average) were 58% off, and 86% had the right sign. So rev-vdW-DF2 missed our pass mark (0.2 eV and 25%, with differences under 50% off and 85% right in sign). RPBE met it. Trends between faces are barely tested. No measured case had a halogen, a precursor or a large ligand, or was on Mo or a silicide.", "A random 162 steps were searched again on PET-MAD alone, about three times as hard and from another seed. In rev-vdW-DF2 its top was over 0.1 eV lower (about 14% of a typical barrier) in 24, and that much higher in 11. Only 10 of the lower ones were converged saddles that lead to the products, and those were at most 0.5 eV lower.", "As a test of the program alone, VASP made r²SCAN+rVV10 single points on the same structures for 1099 steps of smaller fragments without spin. Its barriers differed from our DFT code's by a mean 0.004 eV (0.6% of their mean size), and by at most 0.03."], "outcome": "The top is a saddle that was converged on DFT's forces, with a negative curvature along its mode. DFT relaxations from its two sides gave the structures before and after it. Those could stop at 0.05 eV/Å, so either may be a shelf and no true minimum. The saddle's mode hardly changes the reacting Si–H distance, so it's mainly another motion, such as a turn, a slide or an approach to the slab.", "top_above_the_reactants_eV": {"rev-vdW-DF2": 0.0, "r²SCAN+rVV10": -0.01, "optB88-vdW": 0.02, "RPBE": 0.02, "range": "0.03 eV, of values near zero (0.03 eV without RPBE)"}, "top_above_the_free_molecule_eV": {"rev-vdW-DF2": -1.82, "r²SCAN+rVV10": -2.22, "optB88-vdW": -1.76, "RPBE": -0.02, "range": "2.20 eV, 151% of their mean size (0.46 eV without RPBE)", "signs": "too near zero to tell"}, "reaction_energy_eV": {"rev-vdW-DF2": -2.1, "r²SCAN+rVV10": -2.41, "optB88-vdW": -1.97, "RPBE": -2.11, "range": "0.44 eV, 20% of their mean size (0.44 eV without RPBE)", "signs": "agree"}, "rates": {"about": "By transition-state theory, at kT/h over the highest in free energy of the top and the two sides, with no tunnelling, diffusion or count of equivalent paths. Where two fragments meet, a constant is per site, and is to be multiplied by both coverages. The adsorbate's atoms vibrate harmonically on a rigid slab, with imaginary modes and those under 50 cm⁻¹ raised to that, which understates the entropy of what is loosely bound.", "°C": [200, 300, 400], "forward": {"rev-vdW-DF2_zero_point_change_to_the_top_eV": 0.0, "rev-vdW-DF2_prefactor_over_the_top_at_300_°C_per_s": "1.5e+12", "log10_rate_constant_per_s": {"rev-vdW-DF2": [12.2, 12.2, 12.2], "r²SCAN+rVV10": [12.3, 12.3, 12.3], "optB88-vdW": [12.0, 12.1, 12.1], "RPBE": [12.0, 12.0, 12.0], "range": [0.3, 0.3, 0.3], "range_without_RPBE": [0.3, 0.2, 0.2]}}, "backward": {"rev-vdW-DF2_zero_point_change_to_the_top_eV": 0.01, "rev-vdW-DF2_prefactor_over_the_top_at_300_°C_per_s": "1.2e+13", "log10_rate_constant_per_s": {"rev-vdW-DF2": [-9.5, -5.5, -2.8], "r²SCAN+rVV10": [-12.7, -8.1, -5.0], "optB88-vdW": [-8.2, -4.4, -1.8], "RPBE": [-9.7, -5.7, -2.9], "range": [4.5, 3.7, 3.2], "range_without_RPBE": [4.5, 3.7, 3.2]}}, "from_the_gas": {"about": "Of an ideal gas that is trapped at every collision, and then either leaves or takes this step, on 15 sites a nm².", "collisions_per_site_and_s_at_10_Pa": [7100.0, 6400.0, 5900.0], "log10_chance_per_collision": {"rev-vdW-DF2": [0.0, 0.0, 0.0], "r²SCAN+rVV10": [0.0, 0.0, 0.0], "optB88-vdW": [0.0, 0.0, 0.0], "RPBE": [-7.2, -7.2, -7.1], "range": [7.2, 7.2, 7.1], "range_without_RPBE": [0.0, 0.0, 0.0]}}}, "in_rev-vdW-DF2": {"apart": {"SiH3OC(CH3)(CHC(CH3)(O))*": "C to 1 Ir; O to 1 Si; C to 1 Si", "SiH2OC(CH3)(CHC(CH3)(O))*": "O to 1 Si; C to 1 Si; Si to 2 Ir; H to 1 Ir", "H*": "H to 1 Ir"}, "along_the_path": {"before": {"eV_against_the_top_on_the_structures_mesh": 0.0, "parting_Si15–H18_Å": 1.53, "bonded": "C to 1 Ir; O to 1 Si; C to 1 Si"}, "top": {"eV_against_the_top_on_the_structures_mesh": 0.0, "parting_Si15–H18_Å": 1.55, "bonded": "C to 1 Ir; O to 1 Si; C to 1 Si; H to 1 Ir"}, "after": {"eV_against_the_top_on_the_structures_mesh": -0.64, "parting_Si15–H18_Å": 2.38, "bonded": "C to 1 Ir; O to 1 Si; C to 1 Si; Si to 1 Ir; H to 2 Ir"}}, "at_the_top": {"bonds_to_the_slab_Å": {"C5–Ir(s)": [2.25], "O6–Si(s)": [1.71], "C7–Si(s)": [2.18], "H18–Ir(s)": [1.92]}, "own_bonds_Å": {"C1–C5": 1.52, "C5–O6": 1.44, "C5–C7": 1.51, "C7–C9": 1.39, "C9–C10": 1.49, "C9–O14": 1.35, "O14–Si15": 1.69, "Si15–H16": 1.5, "Si15–H17": 1.48, "Si15–H18": 1.55}, "bader_charge_e": -0.85, "bader_charges_e": {"C1": 0.03, "C5": 0.39, "O6": -1.28, "C7": -0.29, "C9": 0.56, "C10": 0.02, "O14": -1.36, "Si15": 2.71}, "work_function_eV": {"clean": 4.95, "with_it": 4.36}, "d_band_centre_of_the_bonded_atoms_when_clean_eV": -2.11, "largest_move_of_a_slab_atom_Å": 0.17, "wavenumbers_cm-1": "45 56 86 102 129 146 153 185 225 241 263 292 313 336 388 436 477 494 582 648 670 694 727 775 785 861 878 898 973 989 1009 1014 1022 1057 1146 1230 1322 1342 1361 1399 1405 1415 1423 1507 1719 2136 2218 2902 2934 2974 2985 2992 3000 3079", "structure_Å": "C1 0.00 0.00 2.17; H2 0.69 0.74 1.76; H3 0.45 -1.00 2.06; H4 -0.14 0.21 3.25; C5 -1.35 0.09 1.49; O6 -1.89 1.40 1.74; C7 -2.23 -1.05 1.93; H8 -1.66 -1.99 1.91; C9 -3.46 -1.11 2.58; C10 -4.37 0.02 2.91; H11 -5.34 -0.14 2.40; H12 -4.56 0.01 3.99; H13 -3.94 0.98 2.61; O14 -3.98 -2.31 2.91; Si15 -3.39 -3.88 2.68; H16 -2.21 -4.04 3.58; H17 -4.53 -4.75 3.05; H18 -2.84 -4.19 1.26; Ir(s) -1.29 -0.14 -0.75; Si(s) -1.98 2.04 0.16; Si(s) -3.25 -1.29 0.01; Ir(s) -3.41 -3.61 -0.48"}}, "notes": ["SiH3OC(CH3)(CHC(CH3)(O))* is taken as it lands from the gas, with no full bond from its Si to the slab. A form with one may be much lower, and may be the one in which it lands on another face."], "doubts": ["Some of these results are doubtful; see the notes after them."], "notes_on_the_results": {"doubts": ["On a rigid slab the saddle has no imaginary mode, so its lowest one is left out of the rates.", "On PET-MAD the molecule broke as it landed in 19 of 112 tries, so it probably also has a faster way to split than this one."]}, "run_times": ["a search for a fragment's poses with the learned potential PET-MAD (114 atoms): 2,790 s on 16 vCPUs (Intel Xeon).", "a search for a step's saddles with the learned potential PET-MAD (114 atoms): 1,083 s on 16 vCPUs (Intel Xeon).", "rev-vdW-DF2 search for a saddle and its ends in our DFT code, with the learned potential PET-MAD choosing the steps, 2 runs (114 atoms): 452 to 3,211 s each on 16 vCPUs (AMD EPYC, Intel Xeon).", "rev-vdW-DF2 relaxation of a slab in our DFT code (96 atoms): 55 s on 16 vCPUs (AMD EPYC).", "rev-vdW-DF2 single point on a slab in our DFT code, with a search for lower electronic states, 3 runs (96 to 114 atoms): 29 to 424 s each on 16 vCPUs (AMD EPYC, Intel Xeon).", "r²SCAN+rVV10 single point on a slab in our DFT code, with a search for lower electronic states, 2 runs (96 to 114 atoms): 116 to 241 s each on 16 vCPUs (AMD EPYC, Intel Xeon).", "optB88-vdW single point on a slab in our DFT code, with a search for lower electronic states, 2 runs (96 to 114 atoms): 31 to 94 s each on 16 vCPUs (AMD EPYC, Intel Xeon).", "RPBE single point on a slab in our DFT code, with a search for lower electronic states, 2 runs (96 to 114 atoms): 21 to 31 s each on 16 vCPUs (AMD EPYC).", "searches for saddles and their ends with a learned potential, and not DFT (114 atoms): 23 s on one shared H100.", "rev-vdW-DF2 force constants of an adsorbate by finite differences in our DFT code, 3 runs (114 atoms): 707 to 3,298 s each on 16 vCPUs (AMD EPYC, Intel Xeon)."]}